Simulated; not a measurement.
{"formula": "Ca4Se3S", "space_group": "P4/mmm", "property": "Seebeck coefficient against doping and temperature", "of": {"carriers": "holes"}, "method": {"name": "Boltzmann equation at a constant relaxation time, on r²SCAN's bands with spin–orbit coupling and without rVV10", "program": "The DFT code and BoltzTraP2 26.3.1", "known_error": "In our only tests with gaps over 1 eV in r²SCAN, on three oxides and TiCoSb, whose gaps reach 2.2 eV, it fell short of all 14 measured coefficients, typically by a third. Our checks add no k-points between the lines that a note describes, so a value can occasionally be off by several times what they show, above all where many bands cross near an edge, as in a supercell."}, "notes": ["Each mass is that of one parabolic band with as many holes and the same conductivity or Seebeck coefficient.", "The values without an axis are for grains of all orientations side by side.", "While one sign of carrier conducts, the coefficient depends on how the relaxation time changes with energy, and not on its length. The second set of values has scattering in proportion to the density of states, which in doped crystals missed measurements by more, nearly always falling short, and sometimes had the wrong sign.", "The highest power factor is sought among the dopings of 10¹⁷ to 10²¹ per cm³ that give the coefficient the carriers' own sign, and leave the Fermi level within 0.5 eV of the gap.", "Doping only moves the Fermi level in the static crystal's bands, which is crude at 10²¹ per cm³. Phonon drag and polarons are left out, and whether the crystal can be so doped or so heated isn't calculated.", "The remaining notes are on the crystal's structure and ground state.", "The gap in r²SCAN+rVV10 is typically 20 to 30% too narrow, by our tests."], "values": {"net_doping_per_cm3": [1e+18, 1e+19, 1e+20, 1e+21], "seebeck_coefficient_microvolt_per_K": {"300 K": [477, 286, 124, 29], "600 K": [580, 383, 196, 64], "900 K": [638, 441, 249, 99]}, "seebeck_coefficient_with_scattering_by_density_of_states_microvolt_per_K": {"300 K": [391, 205, 74, 2], "600 K": [507, 312, 137, 16], "900 K": [568, 371, 183, 35]}, "seebeck_coefficient_by_axis_microvolt_per_K": {"a": {"300 K": [471, 281, 124, 32], "600 K": [581, 384, 199, 68], "900 K": [642, 444, 252, 104]}, "c": {"300 K": [496, 301, 121, 20], "600 K": [578, 380, 188, 49], "900 K": [627, 429, 235, 82]}}, "conductivity_over_relaxation_time_1e18_per_ohm_m_s": {"300 K": [0.04, 0.4, 3.7, 24], "600 K": [0.035, 0.35, 3.3, 24], "900 K": [0.031, 0.31, 3.0, 23]}, "conductivity_over_relaxation_time_by_axis_1e18_per_ohm_m_s": {"a": {"300 K": [0.047, 0.46, 4.1, 29], "600 K": [0.04, 0.4, 3.8, 28], "900 K": [0.036, 0.36, 3.4, 27]}, "c": {"300 K": [0.027, 0.28, 2.8, 15], "600 K": [0.025, 0.25, 2.4, 14], "900 K": [0.021, 0.21, 2.0, 13]}}, "fermi_level_below_the_valence_band_top_eV": {"300 K": [-0.07, -0.01, 0.08, 0.31], "600 K": [-0.21, -0.09, 0.05, 0.3], "900 K": [-0.38, -0.2, 0.0, 0.28]}, "conductivity_mass_in_electron_masses": {"300 K": [0.7, 0.71, 0.76, 1.2], "600 K": [0.8, 0.81, 0.85, 1.2], "900 K": [0.91, 0.92, 0.95, 1.2]}, "seebeck_mass_in_electron_masses": {"300 K": [0.88, 0.91, 1.0, 0.98], "600 K": [0.98, 0.98, 1.0, 1.1], "900 K": [1.0, 1.0, 1.0, 1.2]}, "highest_power_factor_over_relaxation_time_1e10_W_per_m_K2_s": {"300 K": 5.6, "600 K": 14, "900 K": 23}, "doping_at_that_power_factor_per_cm3": {"300 K": 9e+19, "600 K": 2e+20, "900 K": 4e+20}, "seebeck_coefficient_at_that_power_factor_microvolt_per_K": {"300 K": 130, "600 K": 152, "900 K": 145}, "gap_of_these_bands_eV": 2.39}, "structure": {"cell": {"a": 4.139, "c": 11.698}, "sites": [["Ca", "1a", 0, 0, 0], ["Ca", "1b", 0, 0, 0.5], ["Ca", "2h", 0.5, 0.5, 0.2556], ["Se", "1c", 0.5, 0.5, 0], ["Se", "2g", 0, 0, 0.2518], ["S", "1d", 0.5, 0.5, 0.5]], "relaxed_in": "r²SCAN+rVV10", "starting_structure": "a calculated one from the Open Quantum Materials Database"}, "ground_state": {"method": "r²SCAN+rVV10", "program": "dft", "energy_above_hull_meV_per_atom": 9, "magnetic_order": "none"}, "notes_on_the_results": {"notes": ["The bands have a gap of 2.39 eV, against a gap of 2.51 eV without spin–orbit coupling.", "Within 0.3 eV of their top, the valence bands have maxima at Γ (one valley) and at Γ (one valley, 0.04 eV lower).", "The sums count the calculated bands' states within 1.2 eV of the band edges, with BoltzTraP2's limit on the Fermi function's argument (fd._FD_XMAX) set to 60. For the second set, our script finds the mean squared velocity at each energy in bins of 0.005 meV, on up to eight randomly shifted k-meshes.", "BoltzTraP2 interpolated the bands from 604 k-points that symmetry leaves distinct, and misses further points near the edges by about 1 meV. The crystal's lattice planes lie up to 11.7 Å apart, so each k-point near a band edge was put on a line of 16 across the zone, at right angles to those planes. As a check, the sums were repeated with lines of half as many, and with a Fourier series that is smoother from one line to the next, each time with other random shifts. That changes the given tables of Seebeck coefficients and conductivities by 1% or less, with a coefficient's size taken as at least 86 μV/K and at most 500."]}, "run_times": {"this_property": ["r²SCAN single point, 2 runs (8 atoms): 9 s (50 k-points) and 10 s (196 k-points) on 4 vCPUs (AMD EPYC).", "r²SCAN single point with band energies, 2 runs (8 atoms, 50 k-points): 8 s (bands at 8 k-points) and 13 s (bands at 40 k-points) on 4 vCPUs (AMD EPYC).", "r²SCAN+SOC single point with band energies, 3 runs (8 atoms, 50 k-points): from 11 s (bands at 30 k-points) to 20 s (bands at 81 k-points) on 16 vCPUs (AMD EPYC), summing to 47 s.", "r²SCAN+SOC single point with band energies, 2 runs (8 atoms, 50 k-points): 3.6 min (bands at 220 k-points) and 3.8 min (bands at 221 k-points) on 4 vCPUs (Intel Xeon).", "BoltzTraP2, band interpolation and Boltzmann transport, 3 runs (8 atoms, 13 bands): from 21 s (323 irreducible k-points) to 25 s (604 irreducible k-points) on 4 vCPUs (AMD EPYC), summing to 71 s.", "BoltzTraP2, band interpolation and search for valleys (8 atoms, 13 bands, 169 irreducible k-points): 2 s on 4 vCPUs (Intel Xeon).", "Together these used 50 vCPU-minutes."]}}